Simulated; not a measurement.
{"formula": "Cs3SnTe3", "space_group": "C2/c", "property": "relaxed structure and formation energy", "method": {"name": "r²SCAN+rVV10", "program": "dft", "known_error": "On compounds with a large volume per atom in our tests, it missed measured formation enthalpies by 0.06 eV per atom and volumes by 1.7% on average. Its competing phases and elements may have used any of our builds. Put on one zero, their energies agreed within 0.13 meV per atom in nine of ten, but about one magnetic run in fifty ended in another state."}, "notes": ["The values with spin–orbit coupling rest on a further run, with no atom moved. All the others leave it out.", "The hull is built from a list of measured and predicted phases of these elements, in the same method. Most of those were relaxed by a learned potential and then loosely by DFT, which in a few left the potential's cell as it was.", "A label such as Cs1 counts that element's sites, in the structure's order.", "The formation energy is relative to bcc Cs, grey Sn and trigonal Te.", "The gap in r²SCAN+rVV10 is typically 20 to 30% too narrow, by our tests."], "values": {"formation_energy_eV_per_atom": -1.072, "energy_above_hull_meV_per_atom": 0, "cohesive_energy_eV_per_atom": 2.97, "band_gap_eV": 1.48, "gap_is_direct": true, "least_direct_gap_eV": 1.48, "density_g_per_cm3": 4.67, "volume_Å3_per_atom": 45.69, "magnetic_order": "none", "formation_energy_with_spin_orbit_eV_per_atom": -1.069, "band_gap_with_spin_orbit_eV": 1.41, "least_direct_gap_with_spin_orbit_eV": 1.41, "dimensions_of_bonding": 3, "is_polar": false, "nearest_neighbours_Å": {"Sn–Te": 2.74, "Cs–Te": 3.73}, "neighbours": {"Cs1": "6 Te (2 at 3.76, 2 at 3.82 and 2 at 3.88 Å)", "Cs2": "6 Te (2 at 3.73, 2 at 3.87 and 2 at 3.99 Å)", "Cs3": "7 Te at 3.87 to 4.15 Å", "Cs4": "6 Te at 3.78 to 4.27 Å and 1 Cs at 4.22 Å [1 more Te at 4.73 Å]", "Sn": "3 Te (1 at 2.74 and 2 at 2.77 Å) and 1 Sn at 2.88 Å [SnTe₃, with angles of 108, 110 and 111°]", "Te1 and Te3": "1 Sn at 2.74 to 2.77 Å and 6 Cs at 3.76 to 4.05 Å", "Te2": "1 Sn at 2.77 Å and 7 Cs at 3.73 to 4.27 Å"}, "lowest_mixture_of_other_formulas": [{"formula": "Cs2SnTe3", "space_group": "C2/m", "share_of_atoms": 0.571, "formation_energy_eV_per_atom": -0.876, "structure_is_by_analogy": true}, {"formula": "Cs5Te3", "space_group": "I4/m", "share_of_atoms": 0.381, "formation_energy_eV_per_atom": -1.231, "structure_is_from": "the Materials Project"}, {"formula": "Sn", "share_of_atoms": 0.048}], "energy_above_that_mixture_meV_per_atom": -102}, "measured": ["Measured at 223 K: a = 17.460 Å, b = 14.330 Å, c = 10.250 Å and β = 96.73° (Friede and Jansen, Acta Crystallographica C, 1999; COD 2008278). The relaxed volume is 0.5% larger. In the measured cell, the relaxed fractional coordinates put every atom within 0.05 Å of its measured place.", "Measured on Cs6Sn2Te6 (monoclinic): density 4.695 g/cm³ (single crystal, 223 K, calculated from lattice parameters, X-ray).", "Measured: volume 45.48 Å³/atom (223 K, diffraction)."], "structure": {"cell": {"a": 17.505, "b": 14.357, "c": 10.26, "beta": 97.15}, "sites": [["Cs", "4e", 0, 0.0874, 0.25], ["Cs", "4e", 0, 0.3906, 0.25], ["Cs", "8f", 0.092, 0.3122, 0.6342], ["Cs", "8f", 0.2133, 0.0282, 0.6825], ["Sn", "8f", 0.1762, 0.259, 0.0474], ["Te", "8f", 0.0769, 0.1303, 0.9223], ["Te", "8f", 0.1201, 0.4354, 0.9801], ["Te", "8f", 0.1882, 0.232, 0.3168]], "relaxed_in": "r²SCAN+rVV10", "before_relaxation": {"source": "a measured one from the Crystallography Open Database", "space_group": "C2/c", "cell": {"a": 17.46, "b": 14.33, "c": 10.25, "beta": 96.73}, "sites": [["Cs", "4e", 0, 0.0866, 0.25], ["Cs", "4e", 0, 0.3931, 0.25], ["Cs", "8f", 0.0931, 0.3101, 0.633], ["Cs", "8f", 0.2156, 0.0275, 0.6841], ["Sn", "8f", 0.1763, 0.2585, 0.0458], ["Te", "8f", 0.0786, 0.1297, 0.923], ["Te", "8f", 0.119, 0.4329, 0.9782], ["Te", "8f", 0.1871, 0.2326, 0.3135]]}}, "notes_on_the_results": {"notes": ["DFT reaches this structure both by itself and after a learned potential has taken the relaxation's first steps. No distortion of lower symmetry was looked for, except any that an order of spins or orbitals brings, so the crystal may be unstable against one.", "Another structure of this formula, one built by analogy with a form of K₃SnTe₃, in space group P2_1/c, lies 14 meV per atom above the crystal.", "No moments survive from a start with parallel spins.", "The band gap is direct, at a point near k = (0.92, 0, 0.35). Here k is in the reciprocal axes of the conventional cell."]}, "run_times": {"relaxation_and_ground_state": ["The learned potential PET-MAD, first guess at the structure, which DFT may not use (28 atoms): 10 s on 4 vCPUs (AMD EPYC).", "r²SCAN+rVV10 single point, 3 runs (28 atoms): from 13 s (9 k-points) to 42 s (8 k-points, spin-polarised) on 4 vCPUs (AMD EPYC), summing to 91 s.", "r²SCAN+rVV10 relaxation, 2 runs (28 atoms): 27 s (9 k-points, 4 steps) and 54 s (8 k-points, 7 steps) on 4 vCPUs (AMD EPYC).", "r²SCAN+rVV10 relaxation (28 atoms, 30 k-points, 4 steps): 4 s on one H100 GPU.", "r²SCAN+rVV10 single point with band energies, 4 runs (28 atoms, 8 k-points): from 31 s (bands at 10 k-points) to 85 s (bands at 18 k-points) on 4 vCPUs, summing to 3.8 min.", "r²SCAN+rVV10+SOC single point with band energies (28 atoms, 9 k-points, bands at 10 k-points): 76 s on 16 vCPUs (Intel Xeon).", "Together these used 48 vCPU-minutes and 4 s of an H100."]}}